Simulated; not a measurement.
{"formula": "SrAuIn3", "space_group": "I4mm", "property": "orbital make-up of the electronic states", "method": {"name": "r²SCAN, with Löwdin's projections of the states", "program": "our DFT code", "known_error": "In our tests on 61 crystals, our DFT code and VASP agreed within 0.05 eV on a centre and 1 point on a share nine times in ten, but another choice of orbitals often changes a share by 10 to 60% of itself, and typically moves a centre by 0.1 eV, or by 0.3 for an early metal's d and 0.7 for a metal's p."}, "notes": ["Our DFT code projects the states on free atoms' orbitals, made orthogonal by Löwdin's method, and our own script averages over energy, so counts and shares are approximate.", "A shell's centre is the mean energy of the middle 80% of its filled states, over all its element's atoms, and its marks are the means around their 10% and 90% points. Its count includes its share of the bonds, so a formally empty shell has one too.", "Energies are from the Fermi level, and states are counted down to −12 eV, or −17 for In 5s and In 5p. A shell may have gaps between its marks, so its centre is a mean and needn't be a level. Weight in a distant band can pull a mark far out, and the centre too.", "Densities of states are of both spins, and are converged to about 5%, except beside narrow peaks and in dips. Those at the Fermi level are averaged over about 0.1 eV, so beside a steep edge they take in its tail.", "The rest of the states lies in shells that aren't named, such as most elements' outer s, or in no orbital, as between the atoms. Most metals' empty p shells aren't projected on, so their neighbours' counts and shares take in part of that weight.", "The empty d shell of Sr is projected on for the shares, and not for the counts.", "The d shell of Sr is wide enough to take in part of the neighbours' states, so its weight at the Fermi level can be too high.", "These states are calculated without spin–orbit coupling, which would split Au 5d and In 5p."], "structure": {"cell": {"a": 4.619, "c": 12.396}, "sites": [["Sr", "2a", 0, 0, 0], ["Au", "2a", 0, 0, 0.3964], ["In", "2a", 0, 0, 0.6135], ["In", "4b", 0, 0.5, 0.2652]], "relaxed_in": "r²SCAN", "starting_structure": "a calculated one from the Materials Project"}, "values": {"filled_shells": {"Au 5d": {"electrons_per_atom": 9.6, "centre_eV": -4.87, "lower_mark_eV": -5.7, "upper_mark_eV": -3.9}, "In 5s": {"electrons_per_atom": 1.2, "centre_eV": -5.54, "lower_mark_eV": -8.6, "upper_mark_eV": -1.6}, "In 5p": {"electrons_per_atom": 2.3, "centre_eV": -2.88, "lower_mark_eV": -7.1, "upper_mark_eV": -0.5}}, "states_at_the_fermi_level_per_eV_per_atom": 0.37, "mean_states_per_eV_per_atom_in_ranges_from_the_fermi_level": {"−1.5 to 0 eV": 0.47, "−0.3 to 0 eV": 0.41, "0 to 0.3 eV": 0.36, "0 to 1.5 eV": 0.28}, "shares_at_the_fermi_level_percent": {"In 5p": 60, "Sr 4d": 18, "In 5s": 10, "Au 5d": 4, "the rest": 8}, "states_at_the_fermi_level_per_eV_per_atom_of_its_element": {"Sr 4d": 0.34, "Au 5d": 0.075, "In 5s": 0.059, "In 5p": 0.37}}, "ground_state": {"method": "r²SCAN", "program": "our DFT code", "energy_above_hull_meV_per_atom": 0, "magnetic_order": "none"}, "notes_on_the_results": {"notes": ["Within 1.5 eV of the Fermi level the density of states, per eV and atom and averaged over about 0.1 eV, is highest (0.59) at −1.10 eV. It stays above half of that from −2.83 to +0.38 eV, which reaches beyond those 1.5 eV. Within 1.5 eV of the Fermi level it is lowest (0.21) at +0.70 eV."]}, "run_times": {"this_property": ["Our DFT code, r²SCAN single point with density of states, 2 runs (5 atoms, 8×8×8 k-mesh, 15×15×15 k-mesh for the density of states): 58 to 61 s each on 4 vCPUs (AMD EPYC).", "Of these, the runs added for the analysis of the shells (methods run: r²SCAN) used 3.9 vCPU-minutes.", "Of these, the runs added for the analysis of the Fermi level (methods run: r²SCAN) used 4.1 vCPU-minutes.", "A calculation may also rest on runs that weren't added for it."]}}